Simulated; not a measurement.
{"formula": "Sr2YCu2GaO7", "space_group": "Ima2", "property": "infrared spectrum", "method": {"name": "r²SCAN, from the harmonic vibrations at Γ and the Born charges, with those charges from Berry phases, and with the electronic permittivity in HSE06", "program": "dft", "known_error": "In our tests of r²SCAN on 200 measured infrared and Raman lines of 41 crystals, half of the frequencies were within 1.6% and nine in ten within 7%, soft ones worst, but no intensity was compared with a measurement; none of those tests was on a magnet."}, "notes": ["In our tests HSE06's electronic permittivity was 5% below the measured one in MnO, and 7 to 25% below PBEsol+U's in four oxides.", "By symmetry, the optical modes are 18A2, seen in Raman spectra alone; and 19A1 + 18B1 + 20B2, seen in both Raman and infrared spectra.", "Only a few kinds of bond are examined in naming a mode's motion, so it may also stretch others.", "The lines are at their harmonic, transverse frequencies. Stability away from Γ wasn't calculated. Intensities are areas, averaged over directions and for a mole of the formula as it's written. A relative one has the largest as 100, and is null where symmetry forbids the line. Brackets give the direction of the field that is absorbed. Only the main shares of the kinetic energy are given.", "The remaining notes are on the crystal's structure and ground state.", "r²SCAN can choose the wrong magnetic order, or give one to a crystal that really has none."], "caution": "The crystal's structure or ground state is in some doubt; see the notes after the results.", "structure": {"cell": {"a": 22.901, "b": 5.462, "c": 5.369}, "sites": [["Sr", "8c", 0.1508, 0.0151, 0], ["Y", "4a", 0, 0, 0.0025], ["Cu", "8c", 0.0713, 0.5007, 0.0029], ["Ga", "4b", 0.25, 0.5699, 0.96], ["O", "4b", 0.25, 0.617, 0.6096], ["O", "8c", 0.062, 0.2466, 0.2497], ["O", "8c", 0.0644, 0.7474, 0.2556], ["O", "8c", 0.176, 0.0416, 0.5241]], "relaxed_in": "r²SCAN", "starting_structure": "a calculated one from the Materials Project"}, "values": {"infrared_active_lines": 57, "strongest_line_cm-1": 609, "its_intensity_km_per_mol": 962, "total_intensity_km_per_mol": 8062, "highest_polar_longitudinal_frequency_cm-1": 713, "lines": [{"frequency_cm-1": 78, "symmetry": "B1 (∥ a)", "relative_intensity": 0, "raman_active": true, "kinetic_energy": "Sr 81%"}, {"frequency_cm-1": 80, "symmetry": "A1 (∥ c)", "relative_intensity": 0, "raman_active": true, "kinetic_energy": "O 64%"}, {"frequency_cm-1": 81, "symmetry": "B2 (∥ b)", "relative_intensity": 0, "raman_active": true, "kinetic_energy": "Y 32%, Sr 22%, Ga 17%"}, {"frequency_cm-1": 83, "symmetry": "A2", "relative_intensity": null, "raman_active": true, "kinetic_energy": "Sr 74%"}, {"frequency_cm-1": 83, "symmetry": "A1 (∥ c)", "relative_intensity": 2, "raman_active": true, "kinetic_energy": "O 56%, Y 19%, Ga 16%"}, {"frequency_cm-1": 111, "symmetry": "A1 (∥ c)", "relative_intensity": 10, "raman_active": true, "kinetic_energy": "Sr 57%, Ga 21%"}, {"frequency_cm-1": 115, "symmetry": "B1 (∥ a)", "relative_intensity": 0, "raman_active": true, "kinetic_energy": "Cu 48%, Sr 23%"}, {"frequency_cm-1": 118, "symmetry": "B2 (∥ b)", "relative_intensity": 0, "raman_active": true, "kinetic_energy": "Sr 63%, Y 21%"}, {"frequency_cm-1": 124, "symmetry": "A2", "relative_intensity": null, "raman_active": true, "kinetic_energy": "Sr 81%"}, {"frequency_cm-1": 127, "symmetry": "A1 (∥ c)", "relative_intensity": 3, "raman_active": true, "kinetic_energy": "Sr 58%, Ga 18%"}, {"frequency_cm-1": 128, "symmetry": "B2 (∥ b)", "relative_intensity": 0, "raman_active": true, "kinetic_energy": "Sr 89%"}, {"frequency_cm-1": 128, "symmetry": "A2", "relative_intensity": null, "raman_active": true, "kinetic_energy": "Sr 69%, O 15%"}, {"frequency_cm-1": 134, "symmetry": "A1 (∥ c)", "relative_intensity": 0, "raman_active": true, "kinetic_energy": "Cu 89%"}, {"frequency_cm-1": 141, "symmetry": "A2", "relative_intensity": null, "raman_active": true, "kinetic_energy": "Cu 49%, Sr 28%"}, {"frequency_cm-1": 143, "symmetry": "B1 (∥ a)", "relative_intensity": 0, "raman_active": true, "kinetic_energy": "Cu 52%, O 24%, Sr 24%"}, {"frequency_cm-1": 146, "symmetry": "A2", "relative_intensity": null, "raman_active": true, "kinetic_energy": "Cu 46%, Sr 26%, O 24%"}, {"frequency_cm-1": 147, "symmetry": "B1 (∥ a)", "relative_intensity": 0, "raman_active": true, "kinetic_energy": "Sr 89%"}, {"frequency_cm-1": 148, "symmetry": "B2 (∥ b)", "relative_intensity": 3, "raman_active": true, "kinetic_energy": "Cu 55%, Sr 16%, Ga 15%"}, {"frequency_cm-1": 158, "symmetry": "B2 (∥ b)", "relative_intensity": 2, "raman_active": true, "kinetic_energy": "Cu 41%, Sr 19%, Ga 17%"}, {"frequency_cm-1": 160, "symmetry": "A2", "relative_intensity": null, "raman_active": true, "kinetic_energy": "Cu 41%, O 26%, Ga 25%"}, {"frequency_cm-1": 167, "symmetry": "A1 (∥ c)", "relative_intensity": 0, "raman_active": true, "kinetic_energy": "Sr 57%, O 23%, Ga 19%"}, {"frequency_cm-1": 168, "symmetry": "B2 (∥ b)", "relative_intensity": 21, "raman_active": true, "kinetic_energy": "Y 48%, Cu 22%, O 16%"}, {"frequency_cm-1": 169, "symmetry": "B1 (∥ a)", "relative_intensity": 1, "raman_active": true, "kinetic_energy": "Y 84%"}, {"frequency_cm-1": 170, "symmetry": "A2", "relative_intensity": null, "raman_active": true, "kinetic_energy": "Y 77%"}, {"frequency_cm-1": 181, "symmetry": "A1 (∥ c)", "relative_intensity": 32, "raman_active": true, "kinetic_energy": "Y 48%, Cu 34%"}, {"frequency_cm-1": 181, "symmetry": "B2 (∥ b)", "relative_intensity": 7, "raman_active": true, "kinetic_energy": "O 38%, Y 24%, Ga 22%"}, {"frequency_cm-1": 181, "symmetry": "B1 (∥ a)", "relative_intensity": 29, "raman_active": true, "kinetic_energy": "O 61%, Sr 15%"}, {"frequency_cm-1": 191, "symmetry": "A2", "relative_intensity": null, "raman_active": true, "kinetic_energy": "O 89%"}, {"frequency_cm-1": 191, "symmetry": "B1 (∥ a)", "relative_intensity": 0, "raman_active": true, "kinetic_energy": "O 91%"}, {"frequency_cm-1": 192, "symmetry": "B2 (∥ b)", "relative_intensity": 7, "raman_active": true, "kinetic_energy": "Sr 40%, Y 33%, O 19%"}, {"frequency_cm-1": 204, "symmetry": "A1 (∥ c)", "relative_intensity": 0, "raman_active": true, "kinetic_energy": "Sr 68%, Ga 17%"}, {"frequency_cm-1": 206, "symmetry": "B1 (∥ a)", "relative_intensity": 1, "raman_active": true, "kinetic_energy": "O 46%, Y 25%, Cu 16%"}, {"frequency_cm-1": 223, "symmetry": "B1 (∥ a)", "relative_intensity": 33, "raman_active": true, "kinetic_energy": "O 41%, Sr 28%"}, {"frequency_cm-1": 228, "symmetry": "B2 (∥ b)", "relative_intensity": 0, "raman_active": true, "kinetic_energy": "O 84%"}, {"frequency_cm-1": 233, "symmetry": "A1 (∥ c)", "relative_intensity": 0, "raman_active": true, "kinetic_energy": "O 91%"}, {"frequency_cm-1": 239, "symmetry": "A1 (∥ c)", "relative_intensity": 36, "raman_active": true, "kinetic_energy": "O 75%, Ga 23%"}, {"frequency_cm-1": 245, "symmetry": "A2", "relative_intensity": null, "raman_active": true, "kinetic_energy": "O 85%"}, {"frequency_cm-1": 255, "symmetry": "B2 (∥ b)", "relative_intensity": 35, "raman_active": true, "kinetic_energy": "O 82%, Ga 16%"}, {"frequency_cm-1": 259, "symmetry": "B1 (∥ a)", "relative_intensity": 0, "raman_active": true, "kinetic_energy": "O 91%"}, {"frequency_cm-1": 263, "symmetry": "A2", "relative_intensity": null, "raman_active": true, "kinetic_energy": "O 66%, Ga 30%"}, {"frequency_cm-1": 302, "symmetry": "A1 (∥ c)", "relative_intensity": 0, "raman_active": true, "kinetic_energy": "O 45%, Cu 36%, Ga 18%"}, {"frequency_cm-1": 307, "symmetry": "B2 (∥ b)", "relative_intensity": 0, "raman_active": true, "kinetic_energy": "Cu 90%"}, {"frequency_cm-1": 309, "symmetry": "A2", "relative_intensity": null, "raman_active": true, "kinetic_energy": "O 81%"}, {"frequency_cm-1": 310, "symmetry": "B1 (∥ a)", "relative_intensity": 7, "raman_active": true, "kinetic_energy": "O 83%"}, {"frequency_cm-1": 313, "symmetry": "A1 (∥ c)", "relative_intensity": 0, "raman_active": true, "kinetic_energy": "Cu 62%, O 26%"}, {"frequency_cm-1": 327, "symmetry": "B2 (∥ b)", "relative_intensity": 3, "raman_active": true, "kinetic_energy": "O 58%, Ga 29%"}, {"frequency_cm-1": 329, "symmetry": "B1 (∥ a)", "relative_intensity": 18, "raman_active": true, "kinetic_energy": "Cu 64%, O 16%, Y 15%"}, {"frequency_cm-1": 330, "symmetry": "A2", "relative_intensity": null, "raman_active": true, "kinetic_energy": "Cu 71%, O 20%"}, {"frequency_cm-1": 332, "symmetry": "B2 (∥ b)", "relative_intensity": 1, "raman_active": true, "kinetic_energy": "O 98%"}, {"frequency_cm-1": 337, "symmetry": "A1 (∥ c)", "relative_intensity": 68, "raman_active": true, "kinetic_energy": "O 84%, Cu 16%"}, {"frequency_cm-1": 340, "symmetry": "B1 (∥ a)", "relative_intensity": 78, "raman_active": true, "kinetic_energy": "O 61%, Y 19%"}, {"frequency_cm-1": 351, "symmetry": "B2 (∥ b)", "relative_intensity": 78, "raman_active": true, "kinetic_energy": "O 83%, Cu 17%"}, {"frequency_cm-1": 367, "symmetry": "B1 (∥ a)", "relative_intensity": 2, "raman_active": true, "kinetic_energy": "O 88%"}, {"frequency_cm-1": 378, "symmetry": "A2", "relative_intensity": null, "raman_active": true, "kinetic_energy": "O 87%"}, {"frequency_cm-1": 389, "symmetry": "A1 (∥ c)", "relative_intensity": 20, "raman_active": true, "kinetic_energy": "O 84%, Ga 16%", "motion": "stretches Ga–O"}, {"frequency_cm-1": 408, "symmetry": "A2", "relative_intensity": null, "raman_active": true, "kinetic_energy": "O 97%"}, {"frequency_cm-1": 431, "symmetry": "B2 (∥ b)", "relative_intensity": 11, "raman_active": true, "kinetic_energy": "O 94%"}, {"frequency_cm-1": 436, "symmetry": "A1 (∥ c)", "relative_intensity": 0, "raman_active": true, "kinetic_energy": "O 97%"}, {"frequency_cm-1": 451, "symmetry": "B2 (∥ b)", "relative_intensity": 6, "raman_active": true, "kinetic_energy": "O 86%"}, {"frequency_cm-1": 454, "symmetry": "A1 (∥ c)", "relative_intensity": 0, "raman_active": true, "kinetic_energy": "O 100%", "motion": "stretches Cu–O"}, {"frequency_cm-1": 460, "symmetry": "B1 (∥ a)", "relative_intensity": 0, "raman_active": true, "kinetic_energy": "O 100%", "motion": "stretches Cu–O"}, {"frequency_cm-1": 472, "symmetry": "B1 (∥ a)", "relative_intensity": 3, "raman_active": true, "kinetic_energy": "O 93%"}, {"frequency_cm-1": 514, "symmetry": "A2", "relative_intensity": null, "raman_active": true, "kinetic_energy": "O 100%"}, {"frequency_cm-1": 544, "symmetry": "B2 (∥ b)", "relative_intensity": 34, "raman_active": true, "kinetic_energy": "O 93%", "motion": "stretches Ga–O"}, {"frequency_cm-1": 589, "symmetry": "A1 (∥ c)", "relative_intensity": 20, "raman_active": true, "kinetic_energy": "O 93%", "motion": "stretches Ga–O"}, {"frequency_cm-1": 599, "symmetry": "A2", "relative_intensity": null, "raman_active": true, "kinetic_energy": "O 89%", "motion": "stretches Cu–O"}, {"frequency_cm-1": 604, "symmetry": "B1 (∥ a)", "relative_intensity": 0, "raman_active": true, "kinetic_energy": "O 86%", "motion": "stretches Cu–O"}, {"frequency_cm-1": 609, "symmetry": "A1 (∥ c)", "relative_intensity": 100, "raman_active": true, "kinetic_energy": "O 87%", "motion": "stretches Cu–O"}, {"frequency_cm-1": 610, "symmetry": "B2 (∥ b)", "relative_intensity": 45, "raman_active": true, "kinetic_energy": "O 93%", "motion": "stretches Cu–O"}, {"frequency_cm-1": 615, "symmetry": "A2", "relative_intensity": null, "raman_active": true, "kinetic_energy": "O 87%", "motion": "stretches Cu–O"}, {"frequency_cm-1": 625, "symmetry": "B2 (∥ b)", "relative_intensity": 46, "raman_active": true, "kinetic_energy": "O 95%", "motion": "stretches Cu–O"}, {"frequency_cm-1": 643, "symmetry": "A2", "relative_intensity": null, "raman_active": true, "kinetic_energy": "O 91%", "motion": "stretches Cu–O and Ga–O"}, {"frequency_cm-1": 645, "symmetry": "A1 (∥ c)", "relative_intensity": 1, "raman_active": true, "kinetic_energy": "O 96%", "motion": "stretches Ga–O"}, {"frequency_cm-1": 657, "symmetry": "B1 (∥ a)", "relative_intensity": 68, "raman_active": true, "kinetic_energy": "O 78%, Ga 21%", "motion": "stretches Ga–O"}, {"frequency_cm-1": 676, "symmetry": "B2 (∥ b)", "relative_intensity": 0, "raman_active": true, "kinetic_energy": "O 99%", "motion": "stretches Ga–O"}]}, "ground_state": {"method": "r²SCAN", "program": "dft", "energy_above_hull_meV_per_atom": 0, "magnetic_order": "antiferromagnetic"}, "notes_on_the_results": {"notes": ["The Born charges, as means over directions and each element's atoms, are 2.54 for Sr, 3.70 for Y, 1.93 for Cu, 2.68 for Ga and −2.19 for O. A line's dipole needn't follow from the mean Born charges, since their principal values run from 1.08 to 2.44 for Cu and from −3.03 to −1.55 for O.", "The remaining notes are on the crystal's structure and ground state.", "Without a U, the gap in r²SCAN of a compound with moments on an open d shell can be several times too narrow."]}, "run_times": {"this_property": ["r²SCAN finite-difference Γ-point phonons with their ground state (26 atoms, 64 k-points, spin-polarised): 84 min on 16 vCPUs (AMD EPYC).", "r²SCAN single point with Berry-phase polarisation, 42 runs (26 atoms, 7×7×7 k-mesh, spin-polarised): 5.7 to 15 min each on 16 vCPUs (AMD EPYC), summing to 8.2 h.", "HSE06 single point (26 atoms, 25 k-points, spin-polarised): 99 s on 16 vCPUs (AMD EPYC).", "HSE06 DFPT permittivity and Born charges with their ground state (26 atoms, 25 k-points, spin-polarised): 28 min on 32 vCPUs (AMD EPYC).", "Together these used 170 vCPU-hours."]}}